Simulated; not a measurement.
{"material": "amorphous Ge₂₅Sb₅Te₅₃S₁₇", "nominal_atomic_percent": {"Ge": 25.0, "S": 17.0, "Sb": 5.0, "Te": 53.0}, "how_its_cells_were_made": "A learned potential (a NEP) cooled 6 melts of about 100 atoms (starting temperature 1200 K) at 0.7 K/ps, under 0.3 GPa, and another, PET-MAD, annealed them. VASP, in r²SCAN+rVV10 without spin, then relaxed each glass's atoms and volume at 0 K. The melts were cooled under a load, which was chosen to bring six trial glasses near their measured densities. So fast a quench leaves more disorder than a real glass has, and the composition may really crystallise or unmix.", "cell": "Number 5 of 6. One cell's values scatter about the glass's.", "atoms_in_the_cell": {"Ge": 25, "S": 17, "Sb": 4, "Te": 52}, "structure": {"method": "A learned potential's quench, last relaxed in r²SCAN+rVV10 by our DFT code.", "cubic_cell_side_angstrom": 14.695, "positions_angstrom": {"Ge": [[7.14, 8.09, 5.05], [3.78, 4.02, 13.58], [1.02, 13.15, 4.66], [12.61, 2.93, 13.46], [10.89, 1.66, 7.37], [8.94, 2.27, 4.19], [11.33, 6.22, 0.51], [2.72, 1.84, 2.01], [3.63, 8.49, 6.39], [0.75, 5.75, 5.43], [6.67, 9.34, 8.61], [9.68, 5.86, 4.04], [1.4, 8.63, 3.95], [3.42, 13.87, 11.59], [7.38, 4.12, 11.61], [7.24, 11.03, 14.18], [7.74, 7.57, 13.63], [0.92, 2.15, 5.17], [14.17, 5.64, 9.98], [5.37, 8.62, 1.38], [12.07, 12.82, 4.57], [5.56, 11.2, 11.11], [14.19, 11.12, 11.99], [5.28, 1.52, 9.61], [11.2, 11.76, 14.17]], "S": [[2.38, 7.61, 8.28], [12.64, 13.95, 6.41], [2.64, 6.71, 4.71], [5.2, 11.45, 13.33], [8.45, 9.61, 12.99], [10.33, 11.48, 5.15], [2.06, 10.03, 5.6], [11.09, 14.0, 2.95], [5.51, 9.06, 10.52], [6.05, 1.02, 7.65], [1.16, 13.53, 6.84], [10.94, 2.15, 5.11], [0.57, 4.05, 3.99], [6.81, 10.34, 1.59], [5.51, 7.72, 14.02], [9.35, 8.0, 4.83], [3.83, 12.11, 10.07]], "Sb": [[3.57, 14.32, 7.05], [11.16, 12.57, 7.88], [9.11, 12.64, 3.33], [0.71, 9.36, 8.6]], "Te": [[14.24, 2.15, 11.57], [2.69, 0.99, 9.54], [9.21, 2.42, 10.74], [1.73, 7.67, 14.44], [13.0, 7.81, 9.18], [8.93, 14.4, 7.55], [9.01, 10.15, 9.22], [12.49, 3.62, 9.95], [6.74, 0.69, 1.76], [12.92, 8.32, 0.93], [9.24, 2.13, 1.59], [11.81, 5.27, 5.83], [5.58, 4.12, 9.71], [13.48, 7.43, 5.02], [8.15, 6.58, 11.24], [10.57, 5.81, 8.31], [6.41, 10.6, 4.87], [14.31, 2.44, 7.41], [11.87, 14.1, 10.19], [12.97, 13.71, 14.34], [11.72, 10.26, 12.08], [14.03, 11.35, 3.77], [6.36, 3.66, 14.0], [8.82, 6.56, 1.11], [2.92, 9.6, 1.64], [3.45, 12.64, 3.83], [7.7, 12.5, 10.38], [5.27, 2.98, 2.25], [10.69, 1.18, 13.56], [8.87, 13.07, 14.37], [14.34, 12.92, 10.09], [3.43, 14.01, 1.42], [0.3, 11.75, 14.36], [1.36, 9.47, 11.33], [3.13, 5.1, 11.29], [6.06, 0.17, 11.7], [8.81, 3.51, 8.14], [11.5, 5.24, 12.8], [2.85, 5.42, 0.93], [0.53, 5.62, 12.43], [11.81, 4.23, 2.2], [7.6, 0.0, 4.88], [5.83, 6.77, 3.17], [6.58, 7.03, 7.39], [7.71, 4.37, 5.24], [14.61, 0.49, 3.45], [1.21, 4.72, 7.9], [5.19, 11.09, 7.32], [11.0, 10.17, 1.54], [3.47, 1.98, 5.51], [14.08, 3.31, 0.86], [2.45, 1.8, 13.94]]}}, "density": {"method": "The volume that VASP's r²SCAN+rVV10 gave after the learned potential's quench.", "known_error": "It was about 4% under the measured density in 32 chalcogenide glasses and films.", "g_per_cm3": 4.96}, "thermal_conductivity": {"method": "Calculated by the harmonic theory of Allen and Feldman, in r²SCAN+rVV10 without spin, by our plane-wave PAW DFT code. That relaxed the cell's atoms again at its volume, to 0.003 eV/Å, and found its force constants by perturbation theory, at 300 eV and Γ. They were interpolated to 4×4×4 wavevectors. The long-ranged forces of the Born charges are left out in this cell, where the filled and empty levels at that k-point, which may be a defect's, lie within 0.5 eV, and the levels there are smeared by 0.05 eV. A mode's diffusivity sums its couplings to the others by the heat flux, and we gave that sum's delta function a Gaussian's standard deviation of 0.36 meV, which is four spacings of the lower half of the modes. The modes have Bose–Einstein statistics, and the structure is frozen at every temperature. Anharmonicity, the long free paths of sound waves, any electrons' heat and a film's interfaces are left out.", "known_error": "It usually reads low, and it failed its check on changes. For about 35 chalcogenide glasses and films at room temperature, it gave a median of about 0.75 of the measured value, and 0.6 to 1.15 for eight in ten. Most bulk selenides read about 0.7, as did Ge₂Sb₂Te₅, the best-measured film, while one laboratory's films and two Te-rich glasses mostly read high. It followed the changes among bulk Ge–Ga–Se glasses, but among like tellurides it did worse than assuming none. Other temperatures are unchecked, and many such glasses soften or crystallise below 600 K.", "at_300_k_w_per_m_k": 0.126, "along_x_y_and_z_at_300_k_w_per_m_k": [0.121, 0.119, 0.139], "by_temperature_w_per_m_k": {"100 K": 0.118, "150 K": 0.123, "200 K": 0.125, "250 K": 0.126, "300 K": 0.126, "400 K": 0.127, "500 K": 0.127, "600 K": 0.127}}, "run_times": ["r²SCAN+rVV10 relaxation, perturbation theory and Allen–Feldman sums in our DFT code (98 atoms): 848 s on 16 vCPUs (AMD EPYC)."]}